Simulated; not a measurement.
{"formula": "AgZn2InTe4", "space_group": "I-42m", "property": "point defect", "of": {"defect": "Zn on In's site"}, "method": {"name": "DD-RSH-CAM supercell at one k-point, with the atoms held where r²SCAN+rVV10 left them after a search in PBEsol, and corrected for its size", "program": "VASP 6.6.1, with our DFT code for the band gap and the permittivities, and pydefect 0.10.1 for the correction"}, "notes": ["Charges from +1 to −1 were calculated, in a supercell of 48 atoms whose images lie 11.7 Å apart. There, at one mean-value k-point, away from Γ, VASP relaxed nine defect structures with PBEsol, and then, with r²SCAN+rVV10, the best at each charge that the defect held. A relaxation stops, often at its first step in the second functional, once it is predicted to gain under 4 meV more in the first or 8 meV in the second, and that gain is counted. One that runs out of steps may have up to 50 meV left. The size correction (after Kumagai and Oba) uses a static permittivity of 11.1 to 11.4 by axis.", "Only the nearest neighbours are listed, so longer bonds may be left out.", "The remaining notes are on the crystal's structure and ground state.", "r²SCAN+rVV10 puts Cu's and Ag's filled d levels too high, so such a compound's gap is typically 0.6 to 1.1 eV too narrow, and can close.", "With spin–orbit coupling a gap in r²SCAN+rVV10 is usually too narrow, so it needn't be nearer the real one than the gap without."], "caution": "Some of these results are doubtful; see the notes after them.", "structure": {"cell": {"a": 6.259, "c": 12.526}, "sites": [["Ag", "2a", 0, 0, 0], ["Zn", "4d", 0, 0.5, 0.25], ["In", "2b", 0, 0, 0.5], ["Te", "8i", 0.2472, 0.2472, 0.1335]], "relaxed_in": "r²SCAN+rVV10", "starting_structure": "a calculated one from the Materials Project"}, "values": {"host_band_gap_eV": 1.89, "stable_charges": [0, -1], "transition_levels": [{"charges": "0/-1", "above_valence_band_eV": null, "below_conduction_band_eV": null}]}, "ground_state": {"method": "r²SCAN+rVV10", "program": "our DFT code", "energy_above_hull_meV_per_atom": 10, "magnetic_order": "none"}, "notes_on_the_results": {"notes": ["VASP then ran DD-RSH-CAM on three of the defect's structures and on the perfect cell, with the atoms held. Those are the states that were stable in r²SCAN or might become so, and the hybrid hasn't tested any other charge. The valence-band top is the perfect cell's highest level, moved by r²SCAN's step from its k-point to the true top, and the gap of 1.9 eV is DD-RSH-CAM's by our DFT code. These values leave out spin–orbit coupling, which narrows the ground state's gap by 0.24 eV. DD-RSH-CAM's share of exact exchange falls from 100% at short range to 12% at long range, which is the inverse of the crystal's electronic permittivity, and is half way between at 0.4 Å.", "A carrier is widely spread in the hybrid. In so small a cell its exchange with itself and the size correction then make its level too deep, so that isn't settled. In our tests such acceptors came out 0.15 to 0.35 eV deeper than measured.", "As the Fermi level rises through the gap, the defect's charge goes from 0 to −1. (0/−1) isn't settled, and came out 0.12 eV above the valence-band top and 1.77 eV below the conduction-band bottom. No positive state was found to be stable in the gap (though the crossing (+1/0) lies only 0.19 eV inside the valence band).", "Counting from the valence-band top, the study from r²SCAN+rVV10's energies, in HSE06's gap of 1.5 eV, has (0/−1) shallow, about 0.054 eV from the valence-band top by a hydrogen-like model.", "At a charge of −1, it has 4 Te at 2.63 Å, where In had 4 Te at 2.79 Å. At a charge of 0, with one unpaired electron and 49% of the atoms' spin on four Te, it has 4 Te at 2.61 to 2.65 Å, where In had 4 Te at 2.79 Å.", "At a charge of 0 a carrier has a wide orbital, which in so small a cell gains up to 0.19 eV too much by exchange with itself, so it may be bound that much less."], "on_the_method": {"known_error": "This sort of defect wasn't checked systematically, but donors' levels deeper than 0.1 eV were 0.4 eV from measured ones on average, and anion vacancies' 0.2 eV."}}, "run_times": {"this_property": ["Our DFT code, r²SCAN DFPT permittivity and Born charges with their ground state (8 atoms, 5×5×5 k-mesh, 7×7×7 k-mesh for the density and further k-points of its own for the field's response): 4.7 min on 4 vCPUs (Intel Xeon 6975P-C).", "Our DFT code, RPA@r²SCAN dielectric matrix at one q-point with its ground state (8 atoms, 4 k-points, 1,024 empty bands, 150 eV screening cutoff): 40 s on 16 vCPUs (AMD EPYC).", "Our DFT code, DD-RSH-CAM single point (8 atoms, 75 k-points): 60 s on 16 vCPUs (AMD EPYC).", "Our DFT code, DD-RSH-CAM's screened stand-in single point with band energies (8 atoms, 75 k-points, bands at 3 k-points): 1.8 min on 16 vCPUs (AMD EPYC).", "Our DFT code, r²SCAN single point, 2 runs (8 atoms): 7 s (36 k-points) and 28 s (147 k-points) on 4 vCPUs.", "Our DFT code, r²SCAN single point with band energies, 2 runs (8 atoms, 36 k-points): 11 s (bands at 10 k-points) and 14 s (bands at 39 k-points) on 4 vCPUs (Intel Xeon 6975P-C).", "Our DFT code, HSE06 single point with band energies (8 atoms, 75 k-points, bands at 3 k-points): 88 s on 16 vCPUs (AMD EPYC).", "Our DFT code, r²SCAN single point with band energies (8 atoms, 75 k-points, bands at 4 k-points): 11 s on 4 vCPUs (AMD EPYC).", "Our DFT code, r²SCAN DFPT Γ-point phonons, permittivity and Born charges with their ground state (8 atoms, 5×5×5 k-mesh, 7×7×7 k-mesh for the density and further k-points of its own for the field's response): 1.7 min on 16 vCPUs (AMD EPYC).", "pydefect, finite-size charge corrections, 10 runs: 2 to 3 s each on 4 vCPUs (AMD EPYC), summing to 23 s.", "Its runs, timed or not, include those on the perfect crystal, and the semilocal search for the defect's structures."]}}